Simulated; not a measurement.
{"material": "amorphous SiO₂/largely crystalline HfO₂ with an oxide layer of 50% Al and 50% Mg, at 3.6×10¹⁴ cations/cm²", "family": "thinner and thicker dipole layers between amorphous silica and largely crystalline hafnia", "design": {"dopant": "Mg", "codopant": "Al", "share": 50, "cations": 4}, "added_cations_1e14_per_cm2": {"Al": 1.81, "Mg": 1.81}, "method": "Learned potentials made this structure. NEP89 quenched the two films, and PET-MAD relaxed them, and then, with every mass set to 25 u, melted the middle of the stack at 5000 K, held it at 3200 K for 4.5 ps, cooled it to 1400 K in 9 ps and then to 100 K, and relaxed it. r²SCAN at 500 eV (PAW, Γ point, dipole correction) then relaxed it for up to 12 steps, towards 0.12 eV/Å. Atoms tagged 0 stayed where the potentials put them, and those tagged 2 moved as one body. The undoped stacks' and crystalline oxides' values were calculated beforehand in the DFT code, with the same PAW files. A threshold shift is the vacuum step of a blank, which is the same stack with a layer of HfO₂, less this stack's. The blank's layer has as many cations as this one. What HSE06 adds to the blank is taken from a blank with eight. No cell was tested for whether bonds still join the silica to the hafnia.", "check_against_measurements": "At this dose the method failed its check. With La, Al and Y, mean shifts from the blank were 0.165 V off, where predicting no shift gives 0.166, though the three came out in the measured order. From the stack with no layer, which wasn't the check's zero, they were 0.05 V off. The measured values were interpolated or scaled from other doses, and the other elements and quantities are unchecked at this one. Measured with Al alone, in other stacks: +40 mV for each 10¹⁴/cm² (Suarez-Segovia et al., IEEE Electron Device Letters), and +0.12 V for 0.56 nm of its oxide (Zheng et al., IEEE Transactions on Electron Devices, 2022). Measured with Mg alone, in other stacks: −0.2 V (Ritzenthaler et al., ICICDT 2015) and −0.5 V (Sato et al., VLSI Symposium 2008), both at unknown doses.", "limits": "There is no silicon channel, gate metal or fixed charge, and the layer was put at the interface by hand. The potentials have no explicit long-range electrostatics. PET-MAD's energies favour large dipoles more than r²SCAN's do, so it probably exaggerates differences between layers. The slab's free faces can set its gap. The melt's height is fixed by an assumed volume for each oxide, which the added thickness mostly repeats.", "note": "This is one small glass. Its step scatters from glass to glass by 0.6 to 1.2 V, depending on the layer, so only the mean of many is a prediction. A state's shares are as the DFT code divides it among the atoms, and another division would give other shares.", "zero_of_the_shifts": "The blank only adds HfO₂ to HfO₂, which should shift nothing, yet its vacuum step lies 0.21 ± 0.05 V from that of the stack with no layer, for an unknown cause. So the zero of these shifts is unsure by about that much, and those from the blank were mostly more negative than the measured ones. This layer's mean shift is negative from the blank and positive from the stack with no layer, so the calculation doesn't show which way it moves a threshold.", "threshold_shift_of_all_cells_V": {"mean": -0.054, "standard_error": 0.075, "cells": 126, "mean_from_the_stack_with_no_layer": 0.156}, "r2SCAN": {"vacuum_step_hafnia_less_silica_eV": -1.835, "slab_gap_eV": 3.659, "highest_filled_state_shares": {"O": 0.94, "Si": 0.02, "Hf": 0.02, "Mg": 0.0, "Al": 0.01}, "lowest_empty_state_shares": {"O": 0.39, "Si": 0.0, "Hf": 0.61, "Mg": 0.0, "Al": 0.0}, "threshold_shift_V": 0.774, "largest_force_left_eV_per_angstrom": 0.1, "dopants": {"Al": {"effective_coordination_number": 3.77, "oxygen_bond_angstrom": 1.755, "share_of_its_oxygens_on_Si": 0.88, "share_of_its_oxygens_on_Hf": 0.12}, "Mg": {"effective_coordination_number": 4.8, "oxygen_bond_angstrom": 2.068, "share_of_its_oxygens_on_Si": 0.3, "share_of_its_oxygens_on_Hf": 0.9}}, "Si_O_Si_bridges": 42, "oxygens_on_one_Si": 12, "O_O_bonds": 0}, "structure_from_the_learned_potentials": {"cell_angstrom": [10.5, 10.5, 28.0], "elements": "O O Si O O O O Si Si O O Si O O O Si O O Si Si Si O O Si O O O Si O O Si Si O O O O O Si Si O O O Si Si O O Si O O Si O O O O O O O O O Si O Si Si O O O O Si Si O O Si Hf O O O Hf Hf O O O Hf O Hf O Hf Hf O O Hf Hf O O O O Hf O O O O Hf Hf O Hf Hf O O O O O O O O O Hf Hf Hf Hf O O O O O Hf O O Hf O O O O Hf O O O Hf Hf O O O Hf O O O O O O Mg O Mg O Al Al", "tags": "100010111010110001101101111100110011101101010001000101011110010100001000112212121111212222222122211212122112112211121222122111111112122211221221111111111", "positions_angstrom": [[9.857, 2.93, 10.575], [0.514, 7.755, 8.296], [7.578, 5.099, 6.335], [5.448, 2.96, 7.689], [6.064, 9.053, 15.074], [6.96, 9.418, 6.117], [2.913, 3.582, 16.773], [8.586, 3.465, 11.451], [2.581, 0.62, 9.612], [1.35, 4.02, 5.75], [8.403, 7.76, 16.655], [0.034, 3.964, 6.735], [7.995, 0.429, 11.056], [1.447, 8.62, 11.475], [3.249, 5.728, 5.98], [6.077, 6.374, 8.588], [7.47, 6.648, 5.761], [9.662, 6.137, 9.809], [10.344, 1.48, 10.089], [3.808, 7.034, 6.745], [5.812, 2.951, 10.994], [5.854, 3.468, 12.508], [5.039, 7.69, 5.916], [6.056, 7.75, 14.081], [0.073, 6.695, 12.245], [6.229, 9.194, 10.302], [7.32, 3.312, 10.471], [1.46, 10.135, 11.977], [6.71, 7.757, 8.021], [0.316, 5.029, 7.926], [6.671, 0.231, 10.118], [0.274, 10.386, 14.674], [4.504, 6.445, 8.119], [2.979, 3.756, 7.822], [8.079, 0.161, 16.716], [2.682, 0.346, 11.204], [8.683, 4.986, 11.989], [4.164, 3.02, 8.646], [9.243, 6.39, 11.34], [4.842, 6.783, 14.436], [4.05, 3.232, 5.498], [1.7, 6.295, 10.093], [5.555, 2.891, 6.082], [5.567, 3.634, 14.124], [9.461, 0.794, 8.929], [3.743, 1.508, 9.054], [9.966, 0.881, 7.399], [5.829, 8.039, 12.485], [0.534, 10.145, 7.086], [2.902, 4.169, 6.23], [2.411, 9.718, 8.826], [6.152, 6.519, 10.202], [6.595, 4.036, 5.57], [1.481, 10.388, 13.54], [0.008, 2.388, 7.122], [7.648, 7.28, 14.127], [6.651, 4.626, 14.922], [2.828, 6.479, 12.426], [8.186, 7.606, 11.381], [0.559, 6.25, 8.937], [9.084, 4.483, 6.169], [6.585, 7.836, 11.101], [1.488, 8.949, 7.74], [4.681, 3.676, 10.052], [8.576, 0.774, 6.589], [6.12, 1.372, 5.907], [6.996, 5.216, 7.87], [7.029, 0.372, 6.843], [1.596, 6.981, 11.606], [2.605, 8.134, 6.854], [6.599, 0.377, 8.468], [6.583, 7.89, 6.397], [1.593, 2.001, 17.042], [2.795, 8.842, 18.905], [6.4, 5.429, 22.494], [1.482, 0.181, 20.688], [4.062, 3.772, 18.407], [2.592, 8.928, 20.97], [5.262, 8.91, 18.452], [9.258, 3.68, 20.49], [5.759, 3.339, 17.361], [1.797, 5.479, 16.714], [6.037, 2.182, 14.757], [9.343, 3.486, 18.276], [3.958, 1.931, 22.458], [9.408, 7.322, 14.978], [0.006, 0.178, 22.075], [4.012, 0.182, 20.494], [9.207, 1.931, 22.45], [2.595, 1.931, 20.979], [7.842, 5.428, 20.966], [9.205, 5.434, 22.446], [6.402, 8.924, 22.495], [0.021, 9.15, 18.306], [1.149, 1.929, 22.502], [5.257, 0.176, 22.079], [4.009, 3.678, 20.495], [9.609, 5.472, 15.07], [0.044, 0.524, 11.467], [6.728, 3.677, 20.687], [4.294, 7.136, 18.343], [5.256, 7.176, 22.073], [4.088, 4.185, 14.195], [5.256, 3.677, 22.08], [7.844, 1.928, 20.972], [0.364, 6.797, 17.241], [2.814, 5.38, 18.805], [1.479, 3.679, 20.689], [5.372, 5.36, 18.601], [5.492, 0.5, 17.221], [9.256, 7.178, 20.483], [6.728, 0.178, 20.685], [0.351, 8.932, 15.404], [8.303, 5.384, 18.516], [6.801, 1.809, 16.522], [0.004, 3.679, 22.078], [6.652, 9.026, 16.955], [2.592, 5.431, 20.972], [1.148, 5.432, 22.496], [9.26, 0.183, 20.488], [5.989, 7.023, 16.975], [4.006, 7.176, 20.488], [6.401, 1.925, 22.499], [3.897, 10.485, 18.372], [8.021, 1.925, 18.819], [2.469, 0.142, 16.985], [9.242, 0.173, 18.383], [8.264, 3.376, 16.558], [1.299, 1.597, 9.442], [9.351, 10.41, 13.867], [0.471, 1.231, 15.553], [0.004, 7.178, 22.07], [7.984, 8.982, 18.86], [1.475, 7.179, 20.678], [3.959, 8.927, 22.445], [7.842, 8.928, 20.964], [6.735, 5.169, 17.032], [2.998, 7.183, 16.889], [6.726, 7.178, 20.677], [1.15, 8.926, 22.495], [9.42, 7.45, 18.363], [9.208, 8.93, 22.44], [3.957, 5.432, 22.45], [0.09, 1.699, 18.373], [3.049, 1.936, 18.82], [8.661, 2.554, 12.836], [5.668, 1.341, 10.787], [8.537, 4.019, 14.533], [0.475, 3.915, 17.281], [1.6, 8.692, 17.124], [1.987, 5.731, 14.863], [8.896, 0.788, 12.48], [3.465, 5.829, 13.942]]}, "structure_after_r2SCAN": {"cell_angstrom": [10.5, 10.5, 28.0], "elements": "O O Si O O O O Si Si O O Si O O O Si O O Si Si Si O O Si O O O Si O O Si Si O O O O O Si Si O O O Si Si O O Si O O Si O O O O O O O O O Si O Si Si O O O O Si Si O O Si Hf O O O Hf Hf O O O Hf O Hf O Hf Hf O O Hf Hf O O O O Hf O O O O Hf Hf O Hf Hf O O O O O O O O O Hf Hf Hf Hf O O O O O Hf O O Hf O O O O Hf O O O Hf Hf O O O Hf O O O O O O Mg O Mg O Al Al", "tags": "100010111010110001101101111100110011101101010001000101011110010100001000112212121111212222222122211212122112112211121222122111111112122211221221111111111", "positions_angstrom": [[9.842, 2.833, 10.65], [0.514, 7.755, 8.296], [7.578, 5.099, 6.335], [5.448, 2.96, 7.689], [5.684, 8.433, 15.082], [6.96, 9.418, 6.117], [2.387, 2.936, 16.704], [8.537, 3.345, 11.476], [2.594, 0.601, 9.654], [1.35, 4.02, 5.75], [7.879, 7.045, 16.644], [0.034, 3.964, 6.735], [7.966, 0.321, 10.948], [1.483, 8.466, 11.41], [3.249, 5.728, 5.98], [6.077, 6.374, 8.588], [7.47, 6.648, 5.761], [9.63, 6.172, 9.769], [10.349, 1.413, 10.114], [3.808, 7.034, 6.745], [5.766, 2.805, 10.995], [5.782, 3.217, 12.546], [5.039, 7.69, 5.916], [5.806, 7.221, 13.996], [-0.013, 6.597, 12.215], [6.151, 9.096, 10.341], [7.275, 3.16, 10.495], [1.4, 9.962, 11.965], [6.71, 7.757, 8.021], [0.316, 5.029, 7.926], [6.609, 0.124, 10.093], [-0.083, 9.868, 14.562], [4.504, 6.445, 8.119], [2.979, 3.756, 7.822], [7.552, -0.507, 16.705], [2.622, 0.259, 11.254], [8.616, 4.89, 11.893], [4.164, 3.02, 8.646], [9.169, 6.311, 11.299], [4.639, 6.179, 14.26], [4.05, 3.232, 5.498], [1.684, 6.192, 10.082], [5.555, 2.891, 6.082], [5.285, 3.154, 14.103], [9.461, 0.794, 8.929], [3.743, 1.508, 9.054], [9.966, 0.881, 7.399], [5.67, 7.783, 12.47], [0.534, 10.145, 7.086], [2.902, 4.169, 6.23], [2.411, 9.718, 8.826], [6.138, 6.429, 10.191], [6.595, 4.036, 5.57], [1.228, 9.997, 13.55], [0.008, 2.388, 7.122], [7.38, 6.711, 14.076], [6.306, 4.086, 15.036], [2.638, 6.188, 12.479], [8.111, 7.526, 11.424], [0.559, 6.25, 8.937], [9.084, 4.483, 6.169], [6.515, 7.727, 11.124], [1.488, 8.949, 7.74], [4.678, 3.617, 10.077], [8.576, 0.774, 6.589], [6.12, 1.372, 5.907], [6.996, 5.216, 7.87], [7.029, 0.372, 6.843], [1.519, 6.83, 11.605], [2.605, 8.134, 6.854], [6.599, 0.377, 8.468], [6.583, 7.89, 6.397], [1.071, 1.366, 17.044], [2.225, 8.159, 18.862], [5.799, 4.726, 22.461], [0.88, -0.522, 20.655], [3.502, 3.115, 18.366], [1.991, 8.225, 20.937], [4.687, 8.246, 18.435], [8.657, 2.976, 20.457], [5.231, 2.689, 17.334], [1.236, 4.821, 16.56], [5.684, 1.658, 14.689], [8.822, 2.782, 18.283], [3.357, 1.228, 22.426], [9.072, 6.684, 15.038], [-0.596, -0.526, 22.043], [3.41, -0.521, 20.461], [8.605, 1.228, 22.417], [1.994, 1.228, 20.946], [7.241, 4.725, 20.934], [8.604, 4.73, 22.413], [5.8, 8.221, 22.462], [-0.528, 8.483, 18.271], [0.548, 1.226, 22.47], [4.655, -0.528, 22.046], [3.407, 2.975, 20.462], [9.389, 4.821, 15.062], [0.004, 0.385, 11.449], [6.126, 2.973, 20.655], [3.713, 6.471, 18.323], [4.654, 6.473, 22.04], [3.781, 3.636, 14.095], [4.655, 2.974, 22.047], [7.243, 1.225, 20.939], [-0.171, 6.231, 17.087], [2.22, 4.696, 18.756], [0.877, 2.976, 20.656], [4.793, 4.693, 18.611], [4.95, -0.153, 17.19], [8.654, 6.474, 20.45], [6.127, -0.526, 20.652], [-0.093, 8.396, 15.274], [7.772, 4.704, 18.515], [6.278, 1.155, 16.494], [-0.598, 2.976, 22.045], [6.13, 8.354, 16.976], [1.991, 4.727, 20.94], [0.546, 4.728, 22.464], [8.658, -0.521, 20.455], [5.427, 6.366, 16.996], [3.405, 6.473, 20.456], [5.8, 1.222, 22.466], [3.347, 9.817, 18.336], [7.448, 1.228, 18.8], [1.926, -0.517, 16.957], [8.69, -0.501, 18.364], [7.807, 2.654, 16.565], [1.308, 1.574, 9.5], [9.072, 10.024, 13.675], [-0.0, 0.67, 15.527], [-0.598, 6.475, 22.037], [7.439, 8.276, 18.826], [0.874, 6.476, 20.645], [3.357, 8.224, 22.412], [7.241, 8.224, 20.932], [6.206, 4.54, 17.089], [2.458, 6.495, 16.839], [6.125, 6.475, 20.644], [0.549, 8.222, 22.462], [8.902, 6.778, 18.331], [8.606, 8.226, 22.407], [3.355, 4.728, 22.417], [-0.464, 1.016, 18.347], [2.486, 1.272, 18.782], [8.553, 2.36, 12.828], [5.592, 1.203, 10.787], [8.218, 3.389, 14.668], [-0.034, 3.277, 17.344], [1.071, 8.055, 17.075], [1.664, 5.084, 14.751], [8.812, 0.599, 12.393], [3.179, 5.302, 13.889]]}, "run_times": ["melt and quench of 2 cells with the learned potential PET-MAD, 64 runs (153 atoms): 1,910 to 5,342 s each on 4 vCPUs (AMD EPYC, Intel Xeon).", "r²SCAN relaxation, 128 runs (153 atoms): 105 to 599 s each on 16 vCPUs (AMD EPYC, Intel Xeon).", "HSE06 single point, 3 runs (153 atoms): 315 to 392 s each on 16 vCPUs (AMD EPYC)."]}